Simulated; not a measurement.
{"formula": "Cs4NaU3O12", "space_group": "Im-3m", "property": "plasma frequency and Fermi velocity", "method": {"name": "r²SCAN", "program": "The DFT code and BoltzTraP2 26.3.1", "known_error": "In our tests on 28 metals, its plasma frequencies missed the measured ones by 13% in the median and were mostly too high, most of all in the magnets Fe and FeSn, at 1.7 and 2.6 times the measured."}, "notes": ["BoltzTraP2 interpolated the bands from 72 irreducible k-points. The sums over the Fermi surface are at 300 K, without spin–orbit coupling. The plasma frequency is Drude's, unscreened. All electrons are taken to have one mean free path λ, which isn't calculated. Correlations that make electrons heavier are left out.", "In reality an actinide's 5f bands are much changed by spin–orbit coupling and by correlation, which are left out, so these figures are only a rough guide wherever those bands reach the Fermi level.", "These are the figures of the magnetic order that is given, and can change much with that order.", "The remaining notes are on the crystal's structure and ground state.", "Without a U, r²SCAN can turn an insulating oxide or halide with moments into a metal.", "r²SCAN can give a metal moments that are too large, or that the real one lacks, and can choose the wrong order."], "caution": "The crystal's structure or ground state is in some doubt; see the notes after the results.", "structure": {"cell": {"a": 8.908}, "sites": [["Cs", "8c", 0.25, 0.25, 0.25], ["Na", "2a", 0, 0, 0], ["U", "6b", 0, 0.5, 0.5], ["O", "12d", 0.25, 0, 0.5], ["O", "12e", 0.2885, 0, 0]], "relaxed_in": "r²SCAN", "starting_structure": "a calculated one from the Alexandria database"}, "values": {"plasma_frequency_eV": 0.65, "rms_fermi_velocity_1e5_m_per_s": 0.68, "resistivity_times_mean_free_path_1e-16_ohm_m2": 90.1, "spin_polarisation_of_current_percent": -99}, "ground_state": {"method": "r²SCAN", "program": "dft", "energy_above_hull_meV_per_atom": 41, "magnetic_order": "ferromagnetic"}, "notes_on_the_results": {"notes": ["The mean plasma frequency is 0.03 eV for the majority spin and 0.65 eV for the minority spin, which add in squares. In these sums the two spins have 0.00 and 0.61 states per eV and atom. With one relaxation time, the current's spin polarisation is 99%, in favour of the minority spin.", "The remaining notes are on the crystal's structure and ground state.", "The ground state's Fermi level lies less than 0.1 eV below a gap of about 2.2 eV, with 1 hole between them for every 20 atoms. A functional without exact exchange, or a high symmetry, can spread out a carrier that the real crystal traps.", "The moments vanish in a run with spin–orbit coupling, so the magnetic order that is given may exist only without it."]}, "run_times": {"this_property": ["r²SCAN single point with band energies, 5 runs (20 atoms, 7×7×7 k-mesh, spin-polarised): from 41 s (bands at 35 k-points) to 2.7 min (bands at 320 k-points) on 16 vCPUs (Intel Xeon), summing to 7.5 min.", "BoltzTraP2, band interpolation and Boltzmann transport, 3 runs (20 atoms, 14 bands): from 3 s (16 irreducible k-points) to 5 s (72 irreducible k-points) on 4 vCPUs, summing to 11 s.", "Together these used 2.0 vCPU-hours."]}}